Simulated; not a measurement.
{"formula": "MnS", "space_group": "F-43m", "property": "the optical frequencies, with the atoms that move in each", "method": {"name": "lattice dynamics at Γ, starting from the crystal as relaxed in HSEsol", "program": "our DFT code", "run_in": "HSEsol", "as_run": ["Our DFT code calculated the vibrations at Γ by perturbation theory in HSEsol, for the relaxed crystal, in its magnetic order and averaged over that order's domains. The force constants come from a coarser k-mesh than usual, on which soft polar vibrations come out too soft."], "in_general": "The harmonic frequencies at the zone centre of the primitive cell are calculated in the ground state's own method and magnetic order, for a metal or an insulator. They leave out the longitudinal shift, anharmonicity and the rest of the zone, so they can't show that a crystal is stable. Against 15 or more crystals' measurements, r²SCAN's and HSE06's highest frequency was typically 2 or 3% off, more if soft. Our DFT code gives the force constants, or VASP the forces on displaced atoms, from which our own scripts take them. The scripts impose the crystal's symmetry and the acoustic sum rule, and find the modes."}, "notes": ["Our DFT code calculated the vibrations at Γ by perturbation theory in HSEsol, for the relaxed crystal, in its magnetic order and averaged over that order's domains. The force constants come from a coarser k-mesh than usual, on which soft polar vibrations come out too soft."], "values": {"lowest_optical_vibration_at_Γ_in_cm⁻¹": 291, "highest_vibration_at_Γ_without_the_longitudinal_shift_in_cm⁻¹": 291}, "structure": {"cell": {"a": 5.551}, "sites": [["Mn", "4a", 0, 0, 0], ["S", "4c", 0.25, 0.25, 0.25]], "relaxed_in": "HSEsol", "starting_structure": "a measured one from the Crystallography Open Database"}, "notes_on_the_results": {"notes": ["Optical vibrations at Γ in cm⁻¹: 291 (×3). Its kinetic energy is 63% S and 37% Mn. In a polar crystal these are the transverse frequencies.", "Each element's frequency in cm⁻¹, if one of its atoms moved in every primitive cell, all in step, with the other atoms held, as a root mean square over sites and directions: Mn 176 and S 231. That leaves out the forces between an atom and its own copies, the nearest 3.9 Å away, so an atom that moved alone could be far faster. The root mean square of all the frequencies at Γ, with the three acoustic ones as zero, is 206 cm⁻¹."]}, "run_times": {"this_calculation": ["Our DFT code, HSEsol DFPT Γ-point phonons with their ground state (8 atoms, 3×3×3 k-mesh, spin-polarised): 5.8 min on 16 vCPUs (Intel Xeon)."]}}